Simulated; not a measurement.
{"formula": "CaSn(PO4)2", "space_group": "P-3", "property": "Mössbauer parameters", "of": {"nucleus": "119Sn"}, "method": {"name": "r²SCAN", "program": "dft", "known_error": "In our tests its isomer shifts missed 27 measured ones by 0.12 mm/s on average, and its splittings were typically a quarter off, and too large for tin(II)."}, "notes": ["The parameters are for atoms at rest. Velocities are for the γ ray of 23.87 keV. The splitting has the sign of eQVzz, for the excited level's tabulated quadrupole moment Q of −132 mb (Stone, IAEA, INDC(NDS)-0833, 2021).", "The isomer shift is against CaSnO₃ or SnO₂, from the density at the nucleus by a straight line that is fitted to the measured shifts of 27 sites. How well it ranks similar crystals hasn't been tested.", "Spin–orbit coupling is left out, which can move the gradients at and beside Sn. In our tests it moved some heavy elements' by next to nothing, and Bi's in Bi₂Se₃ by over half.", "The remaining notes are on the crystal's structure and ground state.", "The gap in r²SCAN is typically 20 to 30% too narrow, by our tests."], "caution": "The crystal's structure or ground state is in some doubt; see the notes after the results.", "structure": {"cell": {"a": 4.864, "c": 7.129}, "sites": [["Ca", "1a", 0, 0, 0], ["Sn", "1b", 0, 0, 0.5], ["P", "2d", "1/3", "2/3", 0.2448], ["O", "2d", "1/3", "2/3", 0.0342], ["O", "6g", 0.0607, 0.3452, 0.3171]], "relaxed_in": "r²SCAN", "starting_structure": "a calculated one from the Alexandria database"}, "values": {"sites": {"Sn": {"isomer_shift_mm_per_s": -0.18, "quadrupole_splitting_mm_per_s": 0.43, "Vzz_1e21_V_per_m2": -5.18, "asymmetry": 0, "Vzz_axis": "along c"}}}, "ground_state": {"method": "r²SCAN", "program": "dft", "energy_above_hull_meV_per_atom": 64, "magnetic_order": "none"}, "notes_on_the_results": {"notes": ["By Löwdin's projections, Sn's valence shell holds 0.75 s and 1.39 p electrons, of which the p orbital along the axis of Vzz holds 0.49 electrons, and the two across it 0.45 each on average. These counts move charge from anions to cations, so they compare only between sites with like neighbours, and to about 0.03 electron. In our tests an imbalance of under 0.2 electron followed the gradient poorly. In a few test crystals an s electron was worth about +3.6 mm/s of shift, and a p electron −0.4.", "The remaining notes are on the crystal's structure and ground state.", "Another structure of this formula, one built by analogy with a form of SrSnP₂O₈, in space group C2/c, lies 63 meV per atom below the crystal."]}, "run_times": {"this_property": ["r²SCAN single point with electric field gradients (12 atoms, 288 k-points): 15 s on 4 vCPUs (Intel Xeon).", "r²SCAN single point (12 atoms, 288 k-points): 17 s on 4 vCPUs (Intel Xeon).", "Together these used 2.1 vCPU-minutes."]}}